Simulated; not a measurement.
{"formula": "Sr2Ca2As2O", "space_group": "I4/mmm", "property": "surface energy and band edges", "of": {"face": "(0 0 1)", "termination": "Sr, with As at 0.62 Å beneath it as cut"}, "method": {"name": "r²SCAN+rVV10 on a slab, with HSE06 for the band edges that are marked so", "program": "dft", "known_error": "In our tests on ten faces, ionisation energies were on average 0.4 eV off in HSE06 and 0.8 in r²SCAN, and up to 1.1 and 1.7 too low (MgO), and seven faces' affinities 0.3 and 0.4 eV off on average, and up to 0.9 and 1.2; the surface energy is untested."}, "notes": ["The band edges are the crystal's own, and leave out the face's states in the gap.", "The cut breaks 9.5 Sr–As (3.18 Å) bonds per nm², for the two new faces together.", "The slab is bare and stoichiometric. A learned potential (PET-OMat) chose its cut and starting positions, from which r²SCAN+rVV10 relaxed it, with its middle held. A reconstruction may have been missed.", "The remaining notes are on the crystal's structure and ground state.", "The gap in r²SCAN+rVV10 is typically 20 to 30% too narrow, by our tests."], "structure": {"cell": {"a": 4.6, "c": 16.058}, "sites": [["Sr", "4e", 0, 0, 0.1702], ["Ca", "4c", 0, 0.5, 0], ["As", "4e", 0, 0, 0.3682], ["O", "2a", 0, 0, 0]], "relaxed_in": "r²SCAN+rVV10", "starting_structure": "a calculated one, made by putting other elements into a structure from the Materials Project or the Crystallography Open Database and relaxing it with the learned potential PET-OMat", "slab": {"atoms": 21, "thickness_A": 24.1, "surface_cell": {"a": 4.6, "b": 4.6, "gamma": 90.0}}}, "values": {"surface_energy_J_per_m2": 0.61, "ionisation_energy_eV": 3.16, "electron_affinity_eV": 1.73, "ionisation_energy_hse06_eV": 3.29, "electron_affinity_hse06_eV": 1.54, "gap_at_face_eV": 1.29, "filled_surface_states_above_valence_top_eV": 0.14, "tensile_surface_stress_averaged_over_directions_N_per_m": 0.9, "outer_atoms_move_out_from_slab_middle_A": {"Sr": -0.06}}, "ground_state": {"method": "r²SCAN+rVV10", "program": "dft", "energy_above_hull_meV_per_atom": 0, "magnetic_order": "none"}, "run_times": {"this_property": ["The learned potential PET-OMat, first guess at the structure, which DFT may not use (7 atoms): 7 s on 4 vCPUs (Intel Xeon).", "The learned potential PET-OMat, screening and relaxations of candidate slabs, 3 runs (at most 128 atoms): from 35 s (1 face) to 1.7 min (13 faces) on 16 vCPUs, summing to 4.0 min.", "r²SCAN+rVV10 relaxation in a fixed cell (14 atoms, 16 k-points, cell with vacuum, 4 steps): 17 s on 4 vCPUs (Intel Xeon 6975P-C).", "r²SCAN+rVV10 single point, 2 runs: 4 s (7 atoms, 75 k-points) and 12 s (14 atoms, 25 k-points, cell with vacuum) on 4 vCPUs.", "r²SCAN+rVV10 relaxation in a fixed cell, 7 runs (cell with vacuum): from 10 s (21 atoms, 16 k-points, 2 steps) to 2.1 min (112 atoms, 4 k-points, 4 steps) on 16 vCPUs (AMD EPYC), summing to 6.0 min.", "r²SCAN+rVV10 single point, 5 runs: from 8 s (7 atoms, 128 k-points) to 25 s (28 atoms, 4 k-points, cell with vacuum) on 4 vCPUs (AMD EPYC), summing to 81 s.", "r²SCAN+rVV10 single point, 9 runs: from 11 s (7 atoms, 255 k-points) to 82 s (112 atoms, 4 k-points, cell with vacuum) on 16 vCPUs (AMD EPYC), summing to 5.4 min.", "r²SCAN+rVV10 single point with band energies, 4 runs (cell with vacuum): from 17 s (21 atoms, 25 k-points, bands at 17 k-points) to 5.8 min (112 atoms, 4 k-points, bands at 14 k-points) on 16 vCPUs (AMD EPYC), summing to 9.1 min.", "r²SCAN+rVV10 single point with band energies, 2 runs (7 atoms, bands at 1 k-point): 6 s (75 k-points) and 7 s (147 k-points) on 4 vCPUs (AMD EPYC).", "HSE06 single point with band energies (7 atoms, 147 k-points, bands at 1 k-point): 25 s on 16 vCPUs (Intel Xeon).", "HSE06 single point, 4 runs (cell with vacuum): from 12 s (14 atoms, 9 k-points) to 2.0 min (35 atoms, 6 k-points) on 16 vCPUs (AMD EPYC), summing to 4.0 min.", "Together these used 7.8 vCPU-hours.", "These runs were for 4 cuts of its faces together."]}}